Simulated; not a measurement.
{"formula": "Sc5Te6", "space_group": "C2/m", "property": "optical response and colour of a metal", "method": {"name": "r²SCAN+rVV10", "program": "dft", "known_error": "In our tests on 21 metals, its reflectance near 633 nm missed the measured one by 4 percentage points in the median, but by 19 to 28 in copper, TiN and AuAl₂, and in an earlier test by 38 in VN."}, "notes": ["The spectrum is that of independent particles, without local fields or spin–orbit coupling. The free electrons' damping isn't calculated, but taken as 0.1 eV. The transitions between bands are smeared by 0.1 eV, and their lifetimes, which would smooth peaks and dips, are left out.", "A reflectance is a flat surface's at normal incidence, and the colour is that of its mirror reflection in daylight. They and ε are means over polarisations. The film is free-standing and has that mean ε, and the sunlight is AM1.5G. The sphere is far smaller than the wavelength, and a value for a range is a mean over photon energy.", "The lowest plasmon is taken as the first energy at which ε₁ rises through zero with an ε₂ under 2, or under 5 if that zero is sharp. The strongest peak of energy loss can lie far higher. Over 8 eV ε₁ often grazes zero, so the plasmon can be many eV wide, and another zero could have counted. Its energy hasn't been tested against measurement."], "values": {"unscreened_plasma_energy_of_free_electrons_eV": 3.5, "least_unscreened_plasma_energy_over_polarisations_eV": 3.22, "polarisation_of_plasmon_and_onset": "in the direction in which the crystal conducts best", "lowest_plasmon_eV": 17.01, "interband_onset_eV": null, "reflectance_percent": {"450 nm": 30, "550 nm": 28, "633 nm": 25, "650 nm": 24}, "permittivity_at_633_nm": {"ε1": 6.3, "ε2": 4.5}, "interband_ε2": {"0.5 eV": 28, "0.75 eV": 7.0, "1 eV": 3.1, "1.25 eV": 2.2, "1.5 eV": 3.1, "2 eV": 4.4, "3 eV": 7.1, "5 eV": 7.8}, "colour_CIELAB": {"L*": 59, "a*": -3, "b*": -4, "C*": 5}, "sunlight_absorbed_by_an_opaque_piece_percent": 63, "daylight_through_a_10_nm_film_percent": 55, "width_of_hyperbolic_range_eV": 0.0, "absorption_of_a_small_sphere_in_water_um2_per_um3": {"400 to 700 nm": 11, "700 to 1350 nm": 16}, "mean_interband_ε2_from_800_to_2500_nm": 6.1}, "structure": {"cell": {"a": 7.142, "b": 12.321, "c": 7.128, "beta": 109.56}, "sites": [["Sc", "2a", 0, 0, 0], ["Sc", "4g", 0, 0.3311, 0], ["Sc", "4h", 0, 0.1646, 0.5], ["Te", "4i", 0.256, 0, 0.7467], ["Te", "8j", 0.2445, 0.3366, 0.7452]], "relaxed_in": "r²SCAN+rVV10", "starting_structure": "a calculated one from the Alexandria database"}, "ground_state": {"method": "r²SCAN+rVV10", "program": "dft", "energy_above_hull_meV_per_atom": 29, "magnetic_order": "none"}, "notes_on_the_results": {"notes": ["The free electrons' plasma energy is 3.50 eV (3.9 at 40° from c, 3.4 along b and 3.2 at 20° from a). The plasmon is given for light polarised in the direction in which the crystal conducts best. That polarisation's ε₁ first rises through zero at 1.29 eV, but with an ε₂ of 2.9 that is too damped to count as a plasmon. With such a loss a zero counts only if its width is under a fifth of its energy, and this one's width is 0.28 eV, which depends on the assumed damping. The lowest zero that is sharp, or has little loss, is the plasmon at 17.01 eV.", "Up to 8 eV, the mean ε₂ of the transitions between bands has a local peak of 9.6 at 3.9 eV. For light polarised in the direction in which the crystal conducts best, the ε₂ of the transitions between bands is already over 1 at 0.3 eV, the lowest energy that is looked at, so no onset is given. A clear window, in which it stays under 1 just above the plasmon, is looked for only where the plasmon lies under 5 eV.", "At 633 nm, depending on the polarisation, the reflectance runs from 23 to 26%, a contrast of 2 points by the unrounded values.", "Between 0.5 and 5 eV, a small sphere of it in water absorbs with its most prominent peak at 1.16 eV, where its cross-section for each volume is 38 μm² per μm³ and ε is −3.1 + 3.1i for the polarisation that absorbs most. By 5 eV that cross-section has risen further, to 50. The sphere's plasmon needs ε₁ near −3.5 and a small ε₂.", "From 6.62 eV to 6.69 eV, ε₁ is negative for one polarisation and positive for another. But to count as hyperbolic it has to be larger in size than ε₂ in both, and no such range is 0.05 eV wide. Within that stretch it comes nearest at 6.67 eV, where ε is −0.21 + 7.2i along b and 0.20 + 8.1i at 14° from a.", "The remaining notes are on the crystal's structure and ground state.", "The crystal lies 29 meV per atom above another structure of this formula, one built by analogy with a form of Zr₅Te₆, in space group P-3m1."]}, "run_times": {"this_property": ["r²SCAN+rVV10 single point with independent-particle optics (11 atoms, 6×6×6 k-mesh, 106 empty bands): 5.2 min on one H100 GPU."]}}